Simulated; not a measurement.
{"formula": "AgBr", "space_group": "Fm-3m", "property": "the elastic constants, and the bulk, shear and Young's moduli", "method": {"name": "small strains, starting from the crystal as relaxed in BEEF-vdW", "program": "VASP 6.6.1", "run_in": "BEEF-vdW", "as_run": ["VASP strained the relaxed crystal, in BEEF-vdW."], "in_general": "The cell is strained slightly along each independent direction, its atoms are relaxed, and the elastic constants are read from the stresses, in the ground state's own method and magnetic order. The moduli are Hill's means for a dense polycrystal at 0 K. They say how a perfect crystal gives at first, and nothing of when it yields or breaks. Our DFT code, VASP or ABINIT gives the forces and stresses, and our own scripts fit the constants to them. Outside our DFT code they also relax the atoms, and they correct VASP's stress for its cutoff."}, "notes": ["VASP strained the relaxed crystal, in BEEF-vdW."], "values": {"bulk_modulus_in_GPa": 33, "shear_modulus_in_GPa": 8, "Young's_modulus_in_GPa": 23}, "structure": {"cell": {"a": 5.941}, "sites": [["Ag", "4a", 0, 0, 0], ["Br", "4b", 0.5, 0.5, 0.5]], "relaxed_in": "BEEF-vdW", "starting_structure": "a measured one from the Crystallography Open Database"}, "notes_on_the_results": {"notes": ["Elastic constants in GPa (atoms relaxed under strains of about 1%): C₁₁ = 47.0, C₁₂ = 26.4, C₄₄ = 7.3.", "A polycrystal, by Hill's mean: bulk modulus 33.3 GPa, shear modulus 8.4 GPa, Young's modulus 23.2 GPa, Poisson's ratio 0.38."]}, "run_times": {"this_calculation": ["The learned potential PET-OMat, finite-difference Hessian to precondition DFT's relaxation, 2 runs (2 atoms): 1 s each on 4 vCPUs (AMD EPYC).", "VASP, BEEF-vdW relaxation in a fixed cell for the elastic constants, 2 runs (2 atoms, 1,024 k-points, 1 step): 32 to 65 s each on 16 vCPUs (Intel Xeon).", "Together these used 26 vCPU-minutes."]}}